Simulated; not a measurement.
{"formula": "Fe3Al", "space_group": "Fm-3m", "property": "relaxed structure and ground state", "method": {"name": "RPBE", "program": "dft", "in_general": "The crystal is relaxed with density functional theory in a plane-wave PAW code, using RPBE, a GGA functional, with spin. DFT starts from a learned potential's guess (PET-MAD or PET-OMat) where that lies near the starting structure, and from the starting structure too where the guess goes far. A few collinear magnetic orders are tried wherever a moment survives, and the relaxation keeps the starting symmetry unless such an order lowers it. All this is at 0 K, for perfectly ordered crystals, without zero-point energy, spin–orbit coupling, a Hubbard U or long-range dispersion forces."}, "structure": {"cell": {"a": 5.803}, "sites": [["Fe", "4a", 0, 0, 0], ["Fe", "8c", 0.25, 0.25, 0.25], ["Al", "4b", 0.5, 0.5, 0.5]], "relaxed_in": "RPBE", "starting_structure": "a calculated one from the Materials Project", "before_relaxation": {"space_group": "Fm-3m", "cell": {"a": 5.774}, "sites": [["Fe", "4a", 0, 0, 0], ["Fe", "8c", 0.25, 0.25, 0.25], ["Al", "4b", 0.5, 0.5, 0.5]]}}, "values": {"volume_Å3_per_atom": 12.21, "density_g_per_cm3": 6.61, "formation_energy_eV_per_atom": -0.179, "band_gap_eV": 0.0, "magnetic_order": "ferromagnetic", "net_spin_moment_μB_per_formula_unit": 6.26, "largest_atomic_spin_moment_μB": 2.45}, "notes_on_the_results": {"notes": ["Relaxed Fe₃Al: space group Fm-3m, 4 atoms in the primitive cell, 12.21 Å³ per atom, 6.61 g/cm³", "Neighbours: Fe1 has 8 Fe at 2.51 Å and 6 Al at 2.90 Å. Fe2 has 10 Fe (4 at 2.51 and 6 at 2.90 Å) and 4 Al at 2.51 Å. Al has 14 Fe (8 at 2.51 and 6 at 2.90 Å).", "Formation energy: −0.179 eV per atom, from ferromagnetic bcc Fe (space group Im-3m) and fcc Al (space group Fm-3m).", "Magnetism: ferromagnetic, with a net moment of 6.26 μB per formula unit (μ₀M = 1.493 T). The moments within atomic spheres, whose radii are about 0.4 of each atom's shortest bond and so grow with it, are Fe1 2.45, Fe2 2.07, Al −0.09 μB.", "This is the lowest state found from 14 collinear starts. On the structure relaxed from parallel spins, rougher runs with fewer k-points give the states these energies in meV per Fe, by the share of pairs that are opposed: parallel, 0; 1/4 of Fe1–Fe2 at 2.51 Å and half of Fe2–Fe2 at 2.90 Å, +63; 1/4 of Fe1–Fe2 at 2.51 Å and 1/3 of Fe2–Fe2 at 2.90 Å, +76. With each relaxed and with the full k-points, the best other state of this shape lies 61 meV per Fe higher. One opposed order ends in a cell of another shape, which differs from this one by a strain of up to 10%, and lies 50 meV per Fe above this state. That isn't a coupling of the spins, and isn't counted as one. An order that turns over less often, as with two layers up and two down, or unevenly, as with one spin in four, lies closer to parallel spins, at +50 meV per Fe with the full k-points, but isn't counted as the best other state. The list leaves out further states, from +107 up.", "Band gap (RPBE): none, so it is a metal. The density of states at the Fermi level, averaged over about 0.1 eV, is 0.97 per eV per atom. Its spin polarisation is 44%, in favour of the minority spin."]}, "run_times": {"this_calculation": ["RPBE single point, 14 runs: from 3 s (4 atoms, 6×6×6 k-mesh, spin-polarised) to 12 s (16 atoms, 216 k-points, spin-polarised, light settings) on 4 vCPUs (AMD EPYC), summing to 70 s.", "RPBE single point (16 atoms, 480 k-points, spin-polarised): 11 s on 16 vCPUs (AMD EPYC).", "RPBE relaxation, 2 runs (4 atoms, spin-polarised, 5 steps): 5 s (9×9×9 k-mesh) and 9 s (16×16×16 k-mesh) on 4 vCPUs (AMD EPYC).", "RPBE relaxation, 4 runs (spin-polarised): from 7 s (8 atoms, 392 k-points, 7 steps) to 25 s (16 atoms, 200 k-points, 7 steps) on 16 vCPUs, summing to 59 s.", "RPBE single point, 3 runs (spin-polarised, light settings): from 7 s (8 atoms, 432 k-points) to 14 s (4 atoms, 9×9×9 k-mesh) on 4 vCPUs (AMD EPYC), summing to 34 s.", "RPBE single point with band energies (4 atoms, 16×16×16 k-mesh, bands at 145 k-points, spin-polarised): 8 s on 4 vCPUs (AMD EPYC).", "Together these used 27 vCPU-minutes."]}}